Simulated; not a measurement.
{"formula": "V5Mo4Re", "space_group": "P4/mmm", "property": "optical response and colour of a metal", "method": {"name": "r²SCAN", "program": "dft", "known_error": "In our tests on 21 metals, its reflectance near 633 nm missed the measured one by 4 percentage points in the median, but by 19 to 28 in copper, TiN and AuAl₂, and in an earlier test by 38 in VN."}, "notes": ["The spectrum is that of independent particles, without local fields or spin–orbit coupling. The free electrons' damping isn't calculated, but taken as 0.1 eV. The transitions between bands are smeared by 0.1 eV, and their lifetimes, which would smooth peaks and dips, are left out.", "A reflectance is a flat surface's at normal incidence, and the colour is that of its mirror reflection in daylight. They and ε are means over polarisations. The film is free-standing and has that mean ε, and the sunlight is AM1.5G. The sphere is far smaller than the wavelength, and a value for a range is a mean over photon energy. The dip is the lowest clear local minimum from 390 to 750 nm, and its place is only rough.", "The lowest plasmon is taken as the first energy at which ε₁ rises through zero with an ε₂ under 2, or under 5 if that zero is sharp. The strongest peak of energy loss can lie far higher. Over 8 eV ε₁ often grazes zero, so the plasmon can be many eV wide, and another zero could have counted. Its energy hasn't been tested against measurement."], "values": {"unscreened_plasma_energy_of_free_electrons_eV": 7.08, "least_unscreened_plasma_energy_over_polarisations_eV": 6.46, "polarisation_of_plasmon_and_onset": "across c", "lowest_plasmon_eV": 11.42, "interband_onset_eV": null, "reflectance_percent": {"450 nm": 54, "550 nm": 58, "633 nm": 59, "650 nm": 60}, "permittivity_at_633_nm": {"ε1": -1.1, "ε2": 27}, "dip_in_reflectance": {"wavelength_nm": 440, "reflectance_percent": 54}, "interband_ε2": {"0.5 eV": 59, "0.75 eV": 35, "1 eV": 34, "1.25 eV": 35, "1.5 eV": 32, "2 eV": 27, "3 eV": 24, "5 eV": 16}, "plasmonic_quality_−ε1/ε2_at_633_nm": 0.04, "colour_CIELAB": {"L*": 81, "a*": -1, "b*": 3, "C*": 3}, "sunlight_absorbed_by_an_opaque_piece_percent": 34, "daylight_through_a_10_nm_film_percent": 16, "width_of_hyperbolic_range_eV": 0.0, "absorption_of_a_small_sphere_in_water_um2_per_um3": {"400 to 700 nm": 10, "700 to 1350 nm": 4.0}, "mean_interband_ε2_from_800_to_2500_nm": 37}, "structure": {"cell": {"a": 3.047, "c": 15.272}, "sites": [["V", "1a", 0, 0, 0], ["V", "2g", 0, 0, 0.2011], ["V", "2g", 0, 0, 0.4018], ["Mo", "2h", 0.5, 0.5, 0.1005], ["Mo", "2h", 0.5, 0.5, 0.3012], ["Re", "1d", 0.5, 0.5, 0.5]], "relaxed_in": "r²SCAN", "starting_structure": "a calculated one from the Alexandria database"}, "ground_state": {"method": "r²SCAN", "program": "dft", "energy_above_hull_meV_per_atom": 9, "magnetic_order": "none"}, "notes_on_the_results": {"notes": ["The free electrons' plasma energy is 7.08 eV (7.4 across c and 6.5 along c). The plasmon is given for light polarised across c, where the crystal conducts best. That polarisation's ε₁ first rises through zero at 2.05 eV, but with an ε₂ of 27 that is too damped to count as a plasmon. The lowest zero that is sharp, or has little loss, is the plasmon at 11.42 eV.", "Up to 8 eV, the mean ε₂ of the transitions between bands has local peaks of 29 at 4.1 eV and 4.7 at 7.5 eV. For light polarised across c, the ε₂ of the transitions between bands is already over 1 at 0.3 eV, the lowest energy that is looked at, so no onset is given. A clear window, in which it stays under 1 just above the plasmon, is looked for only where the plasmon lies under 5 eV.", "The absorption of a small sphere of it in water has no strong, clear peak between 0.5 and 5 eV, but rises to 24 μm² per μm³ by 5 eV. The sphere's plasmon needs ε₁ near −3.5 and a small ε₂.", "From 2.24 eV to 2.42 eV, ε₁ is negative for one polarisation and positive for another, and that is the widest of several such stretches. But to count as hyperbolic it has to be larger in size than ε₂ in both, and no such range is 0.05 eV wide. Within that stretch it comes nearest at 2.36 eV, where ε is −0.59 + 27i across c and 0.61 + 27i along c."]}, "run_times": {"this_property": ["r²SCAN single point with independent-particle optics (10 atoms, 392 k-points, 165 bands, k·p interpolation between the k-points): 69 s on 4 vCPUs (AMD EPYC)."]}}